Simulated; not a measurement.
{"formula": "AlOsO4", "space_group": "I4_1md", "property": "magnetic ordering temperature, exchange couplings and magnons", "method": {"name": "r²SCAN linear response, with a classical Monte Carlo", "program": "The DFT code and UppASD 6.0.2"}, "notes": ["The spins are turned slightly, with all the electrons free to relax, and the energy is mapped on E = −Σ J e·e over pairs of unit vectors, so a positive J favours parallel spins.", "The magnons are from linear spin-wave theory without anisotropy.", "The Curie–Weiss temperature is much rougher than an ordering temperature, and can have the wrong sign where couplings compete.", "A coupling's neighbours are the number of such pairs that an atom of its first site has, on average.", "With the same couplings, quantum spins S would have mean-field and Curie–Weiss temperatures (S + 1)/S times as large as these classical ones.", "An element's sites are numbered as they come in the structure.", "The values leave out spin–orbit coupling.", "The remaining notes are on the crystal's structure and ground state.", "The ground state's two gaps alone don't show whether spin–orbit coupling has inverted the bands.", "The magnetic orders were compared without spin–orbit coupling, which is strong on Os, and can change which is lowest.", "r²SCAN can choose the wrong magnetic order, or give one to a crystal that really has none."], "caution": "The crystal's structure or ground state is in some doubt; see the notes after the results.", "structure": {"cell": {"a": 6.348, "c": 5.893}, "sites": [["Al", "4a", 0, 0, 0], ["Os", "4a", 0, 0, 0.4883], ["O", "8b", 0, 0.192, 0.7488], ["O", "8b", 0, 0.1984, 0.2402]], "relaxed_in": "r²SCAN", "starting_structure": "a calculated one from the Open Quantum Materials Database"}, "values": {"neel_temperature_K": 266, "mean_field_temperature_K": 479, "curie_weiss_temperature_K": -594, "model_keeps_the_order": true, "magnon_bandwidth_meV": 111, "fastest_magnon_speed_km_per_s": 37, "slowest_magnon_speed_km_per_s": 9.0, "mean_spins_with_what_they_induce_μB": {"Os": 2.47}, "chief_couplings": [{"pair": "Os–Os", "distance_Å": 3.5, "neighbours": 4, "spins": "opposed", "J_meV": -34.3}, {"pair": "Os–Os", "distance_Å": 5.37, "neighbours": 8, "spins": "parallel", "J_meV": -2.5}, {"pair": "Os–Os", "distance_Å": 5.89, "neighbours": 2, "spins": "parallel", "J_meV": -1.9}, {"pair": "Os–Os", "distance_Å": 6.35, "neighbours": 2, "spins": "parallel", "J_meV": 3.9}, {"pair": "Os–Os", "distance_Å": 6.35, "neighbours": 2, "spins": "parallel", "J_meV": 0.6}]}, "ground_state": {"method": "r²SCAN", "program": "dft", "energy_above_hull_meV_per_atom": 0, "magnetic_order": "antiferromagnetic"}, "notes_on_the_results": {"notes": ["In this calculation it is an insulator, with a gap of 0.12 eV. That is judged on a k-mesh, between whose points so narrow a gap may close. The moment on O2 (0.16 μB) counts as induced, and not as a spin. Induced moments are by Hirshfeld's partitioning.", "All of one atom's couplings add up to: Os +124 meV. In such a sum each counts as positive where it favours this order. The model fades them out between 7 and 14 Å, and each sum is of the faded ones, though the chief couplings are given whole. In the model, parallel spins lie 139 meV per spin above this order, with the structure held.", "In the model this order is stable against every small turn, so no spiral, canting or other order lies lower.", "The response is on a k-mesh of 216 points, with a smearing of 0.05 eV. The DFT code warned that this smearing is too wide for a gap on that mesh, so the couplings may be far from those at 0 K. The DFT code warned that this mesh is coarse for partly filled bands, so the couplings may be far off.", "Moments on 4d and 5d elements, here Os, often shrink when they're turned far, which this model leaves out.", "The remaining notes are on the crystal's structure and ground state.", "Without a U, the gap in r²SCAN of a compound with moments on an open d shell can be several times too narrow."]}, "run_times": {"this_property": ["r²SCAN single point (12 atoms, 5×5×5 k-mesh, spin-polarised, light settings): 18 s on 4 vCPUs (Intel Xeon).", "r²SCAN single point with exchange couplings (12 atoms, 6×6×6 k-mesh, spin-polarised): 4.2 min on 4 vCPUs (Intel Xeon).", "UppASD, classical Heisenberg Monte Carlo temperature scan with the model's ground state and spin waves (2 spins and 208 couplings per cell, supercells of some thousands of spins): 2.6 min on 2 vCPUs (AMD EPYC).", "Together these used 23 vCPU-minutes."]}}